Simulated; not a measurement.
{"material": "TiRe on AlGaN₂(0001)", "family": "contacts to nitride semiconductors", "design": {"semiconductor": "AlGaN2", "face": "(0001)", "contact": "TiRe"}, "name": "TiRe on AlGaN₂(0001)", "semiconductor": "AlGaN2", "semiconductor_face": "(0001)", "contact": "TiRe", "contact_structure": "relaxed from COD 1523516", "contact_space_group": "Pm-3m", "spin": "none, so any magnetic order is left out", "terminating_element": null, "segregated_element": null, "method": "Periodic cells of alternating semiconductor and contact, each with two interfaces and its own orientation of the contact, which takes the strain. The learned potential PET-MAD chose each cell's endings and arrangement. Our DFT code then relaxed all but the semiconductor's middle in r²SCAN (PAW, 480 eV). A barrier joins r²SCAN's Fermi level to the bulk's HSE06 band edges through the electrostatic potential in that middle, with spin–orbit coupling in the valence edge. It is the named face's, and the interface energy is the mean of that face's and the opposite one's. The interface energy is against the bulk semiconductor and the strained contact, whose strain energy is the learned potential's, at the chemical potentials given, which are in the middle of any range that is left free, and against the pure element for any added atoms. That with no reservoir has each cell at the potentials that favour it least, of those that the two crystals allow with the difference between the two mixed elements held as given. A relaxation has settled once its forces are under 0.12 eV/Å and the next step promises under 0.03 eV, or once they are under 0.35 eV/Å and two steps have gained under 0.03 eV.", "check_against_measurements": {"summary": "This method failed its comparison with measurements on such contacts. Against published electron barriers of 13 contacts on GaN and AlN, it was 1.16 eV off (root mean square), though studies of n-type and p-type layers differ by more than that among themselves. Within one study, the difference between two contacts was 1.00 eV off, which is worse than the 0.42 eV of predicting none. AlGaN₂, BN, most compounds and interface energies are unchecked. That comparison came before the search was made to favour stoichiometric faces, and a rerun of most of its cases was still worse than predicting none. The calculated gaps of GaN and AlN are 3.15 and 5.61 eV, against a measured 3.43 (Liu et al., MRS Proceedings) and 6.02 (Physical Review B 82, 075208, 2010). So these values are this method's, and aren't known to be a real contact's.", "properties": {}}, "notes": ["across this face the ordered alloy is a stack of pure planes, and each face is tried with only three of its four endings, so which parent compound's layer the contact meets, and a surplus of up to a plane, needn't be a preference", "on this polar face the barrier is rough, as the potential's slope in the semiconductor's middle is followed in a straight line to the face", "every interface is clean and at 0 K; the search lets the outer 3 to 4 Å of each crystal mix, which for a reactive metal can take up most or all of the contact, as that may be only 11 Å thick", "the search is short and can miss the lowest arrangement, and the barriers have no image lowering or band bending", "the k-mesh is shifted to leave out the zone's centre, so states at a band's very edge aren't sampled; a negative barrier means that the Fermi level lies in the band, and its size is rough", "VASP supplied the band edges' small steps from the k-mesh to the true extrema, and the spin–orbit shift", "the two mixed elements' chemical potentials differ as the energies of formation of AlN and GaN do, or as nearly as the contact allows", "in choosing the cells, any more or less N than a stoichiometric face has was priced at whichever end of the semiconductor's range of chemical potentials favours it least", "AlGaN₂ is an ordered crystal, which stands for the alloy with equal parts", "the search could add or remove outer atoms, so the element that meets the contact needn't be the one that usually ends this face"], "caution": "Some of these results are doubtful; see the notes after them.", "electron_barrier_eV": 0.64, "hole_barrier_eV": 3.54, "hse06_band_gap_eV": 4.18, "interface_energy_J_per_m2": 1.01, "interface_energy_with_no_reservoir_J_per_m2": 1.97, "values_are": "means over the cells", "cells_without_a_result": 0, "barrier_standard_error_eV": 0.19, "barrier_standard_error_is": "from the 0.27 eV by which such a contact's cells usually scatter", "chemical_potentials_against_the_elements_eV": {"Al": -2.6, "Ga": -0.65, "N": -0.65, "Ti": -0.44, "Re": -0.44}, "cells": [{"contact_face": "(111)", "contact_strains_percent": [-5.2, -5.2], "area_angstrom2": 60.0, "formula": "Al28Ga28N62Re23Ti29", "electron_barrier_eV": 0.76, "hole_barrier_eV": 3.42, "interface_energy_J_per_m2": 1.0, "rough_electron_barrier_at_the_opposite_face_eV": 1.53, "k_mesh": [4, 4, 1], "largest_force_eV_per_angstrom": 0.061, "relaxation_settled": true, "thickest_mixed_layer_angstrom": 2.4, "contact_atoms": 52, "contact_atoms_over_3.6_angstrom_from_the_semiconductors": 28, "structure_from_the_learned_potential": {"lattice_angstrom": [[-1.573, 8.172, 0.0], [-6.291, -5.448, 0.0], [2.428, -1.497, 34.069]], "species": ["Re", "Re", "Re", "Re", "Ti", "Ti", "Ti", "Ti", "Re", "Re", "Re", "Re", "Ga", "Ti", "Ti", "Ti", "N", "N", "N", "N", "N", "N", "N", "Ga", "Ga", "Ga", "Ti", "Ga", "Ga", "Ga", "N", "N", "N", "N", "N", "N", "N", "Al", "Al", "Al", "Al", "Al", "Al", "Al", "N", "N", "N", "N", "N", "N", "N", "Ga", "Ga", "Ga", "Ga", "Ga", "Ga", "Ga", "N", "N", "N", "N", "N", "N", "N", "Al", "Al", "Al", "Al", "Al", "Al", "Al", "N", "N", "N", "N", "N", "N", "N", "Ga", "Ga", "Ga", "Ga", "Ga", "Ga", "Ga", "N", "N", "N", "N", "N", "N", "N", "Al", "Al", "Al", "Al", "Al", "Al", "Al", "N", "N", "N", "N", "N", "N", "N", "Ga", "Ga", "Ga", "Ga", "Ga", "Ga", "Ga", "Al", "N", "N", "N", "N", "N", "N", "Al", "Al", "Al", "N", "Al", "Al", "Al", "N", "Ti", "N", "N", "N", "N", "Ti", "N", "Ti", "Ti", "Ti", "Re", "Re", "Re", "Ti", "Ti", "Ti", "Ti", "Re", "Re", "Re", "Re", "Ti", "Ti", "Ti", "Ti", "Re", "Re", "Re", "Re", "Ti", "Ti", "Ti", "Ti", "Re", "Re", "Re", "Re", "Ti", "Ti", "Ti", "Ti"], "cartesian_positions_angstrom": [[-3.983, 2.318, -15.048], [-7.16, -0.464, -15.04], [-6.413, -4.494, -15.039], [-3.243, -1.8, -14.981], [-2.513, 6.828, -14.177], [-4.766, -0.004, -14.122], [-5.552, 4.142, -14.116], [-1.661, 2.752, -13.991], [-6.423, 1.837, -13.496], [-3.158, 4.665, -13.056], [-5.542, -2.304, -13.026], [-2.516, 0.466, -12.985], [-4.207, 2.405, -12.375], [-6.989, -0.229, -12.29], [-6.399, -4.807, -12.294], [-3.182, -1.822, -12.055], [-3.098, -0.115, -10.747], [-3.195, 5.413, -10.745], [-4.722, -2.675, -10.731], [-6.409, -0.005, -10.393], [-6.257, -5.365, -10.391], [-4.64, 2.646, -10.409], [-1.587, 2.708, -10.271], [-4.792, -0.882, -9.909], [-4.736, 4.496, -9.908], [-1.503, -0.938, -9.904], [-3.058, 1.705, -9.884], [-6.294, 1.816, -9.842], [-6.238, -3.538, -9.77], [-1.692, 4.519, -9.763], [-4.71, -0.909, -7.954], [-4.724, 4.546, -7.954], [-1.577, -0.922, -7.951], [-6.286, 1.818, -7.891], [-3.142, 1.777, -7.893], [-1.609, 4.556, -7.848], [-6.256, -3.61, -7.851], [-1.573, 2.722, -7.305], [-4.72, 2.719, -7.324], [-6.294, 0.007, -7.321], [-7.855, 2.723, -7.321], [-3.146, -0.028, -7.305], [-4.699, -2.712, -7.295], [-3.168, 5.454, -7.292], [-4.71, -2.718, -5.426], [-6.286, -0.003, -5.44], [-3.147, -0.008, -5.435], [-4.717, 2.732, -5.443], [-0.008, -0.003, -5.44], [-1.575, 2.723, -5.429], [-3.157, 5.454, -5.425], [-6.291, -3.632, -4.756], [-1.573, 4.542, -4.756], [-4.72, -0.906, -4.744], [-6.291, 1.817, -4.76], [-1.573, -0.905, -4.745], [-3.148, 1.817, -4.758], [-4.719, 4.539, -4.743], [-6.291, -3.632, -2.798], [-1.573, 4.54, -2.798], [-4.718, -0.908, -2.798], [-6.291, 1.816, -2.798], [-1.573, -0.908, -2.798], [-3.145, 1.816, -2.798], [-4.718, 4.54, -2.798], [-4.718, -2.724, -2.226], [-6.291, 0.0, -2.226], [-3.145, 0.0, -2.226], [-4.718, 2.724, -2.226], [0.0, 0.0, -2.226], [-1.573, 2.724, -2.226], [-3.145, 5.448, -2.226], [-4.718, -2.724, -0.334], [-6.291, 0.0, -0.334], [-3.145, 0.0, -0.334], [-4.718, 2.724, -0.334], [0.0, 0.0, -0.334], [-1.573, 2.724, -0.334], [-3.145, 5.448, -0.334], [-6.291, -3.632, 0.334], [-1.573, 4.54, 0.334], [-4.718, -0.908, 0.334], [-6.291, 1.816, 0.334], [-1.573, -0.908, 0.334], [-3.145, 1.816, 0.334], [-4.718, 4.54, 0.334], [-6.291, -3.632, 2.3], [-1.573, 4.54, 2.3], [-4.718, -0.908, 2.3], [-6.291, 1.816, 2.3], [-1.573, -0.908, 2.3], [-3.145, 1.816, 2.3], [-4.718, 4.54, 2.3], [-4.718, -2.724, 2.872], [-6.291, 0.0, 2.872], [-3.145, 0.0, 2.872], [-4.718, 2.724, 2.872], [0.0, 0.0, 2.872], [-1.573, 2.724, 2.872], [-3.145, 5.448, 2.872], [-4.723, -2.72, 4.806], [-6.294, 0.0, 4.785], [-3.149, -0.003, 4.765], [-4.709, 2.712, 4.811], [0.0, 0.002, 4.762], [-1.582, 2.73, 4.757], [-3.142, 5.456, 4.81], [-6.325, -3.637, 5.393], [-1.562, 4.523, 5.422], [-4.714, -0.886, 5.419], [-6.311, 1.816, 5.407], [-1.574, -0.874, 5.412], [-3.11, 1.794, 5.425], [-4.717, 4.536, 5.392], [-6.276, -5.392, 8.014], [-6.363, -3.632, 7.35], [-1.558, -0.836, 7.392], [-3.079, 1.752, 7.4], [-6.311, 1.823, 7.419], [-1.565, 4.524, 7.422], [-4.716, 4.528, 7.471], [-4.654, 2.618, 7.828], [-3.094, 5.536, 7.824], [-4.821, -2.734, 7.804], [-4.726, -0.895, 7.426], [-1.581, 2.73, 8.095], [-6.307, 0.012, 7.985], [-3.155, -0.036, 8.083], [-3.21, 5.69, 9.661], [-4.726, 4.496, 9.766], [-4.391, 2.599, 9.67], [-4.951, -2.978, 9.65], [-6.324, 0.026, 9.876], [-1.578, 2.841, 10.093], [-4.912, -1.279, 10.489], [-3.278, -0.212, 10.061], [-1.784, 4.818, 10.536], [-1.615, 0.831, 10.582], [-5.83, 1.817, 10.624], [-5.509, -4.16, 11.256], [-3.278, 2.647, 11.426], [-2.27, -1.576, 11.415], [-0.778, 3.041, 12.355], [-3.908, 0.373, 12.392], [-1.609, 7.152, 12.489], [-4.764, 4.434, 12.493], [-1.588, 0.812, 13.273], [-4.722, -1.89, 13.253], [-2.355, 4.847, 13.289], [-5.538, 2.157, 13.319], [-2.368, -1.478, 14.284], [-5.529, -4.169, 14.27], [-3.166, 2.614, 14.282], [-6.299, -0.118, 14.228], [-3.948, 0.344, 15.209], [-0.801, 3.073, 15.203], [-4.741, 4.433, 15.233], [-1.591, 7.154, 15.224], [-2.375, 4.88, 16.177], [-5.533, 2.168, 16.179], [-1.581, 0.806, 16.171], [-4.739, -1.927, 16.175], [-2.371, -1.486, 17.122], [-5.519, -4.192, 17.149], [-3.157, 2.625, 17.123], [-6.326, -0.11, 17.096], [-0.795, 3.066, 18.07], [-3.947, 0.347, 17.998], [-1.604, 7.168, 18.077], [-4.738, 4.422, 18.089]]}, "structure_relaxed_in_r2scan": {"lattice_angstrom": [[-1.573, 8.172, 0.0], [-6.291, -5.448, 0.0], [2.409, -1.521, 34.165]], "species": ["Re", "Re", "Re", "Re", "Ti", "Ti", "Ti", "Ti", "Re", "Re", "Re", "Re", "Ga", "Ti", "Ti", "Ti", "N", "N", "N", "N", "N", "N", "N", "Ga", "Ga", "Ga", "Ti", "Ga", "Ga", "Ga", "N", "N", "N", "N", "N", "N", "N", "Al", "Al", "Al", "Al", "Al", "Al", "Al", "N", "N", "N", "N", "N", "N", "N", "Ga", "Ga", "Ga", "Ga", "Ga", "Ga", "Ga", "N", "N", "N", "N", "N", "N", "N", "Al", "Al", "Al", "Al", "Al", "Al", "Al", "N", "N", "N", "N", "N", "N", "N", "Ga", "Ga", "Ga", "Ga", "Ga", "Ga", "Ga", "N", "N", "N", "N", "N", "N", "N", "Al", "Al", "Al", "Al", "Al", "Al", "Al", "N", "N", "N", "N", "N", "N", "N", "Ga", "Ga", "Ga", "Ga", "Ga", "Ga", "Ga", "Al", "N", "N", "N", "N", "N", "N", "Al", "Al", "Al", "N", "Al", "Al", "Al", "N", "Ti", "N", "N", "N", "N", "Ti", "N", "Ti", "Ti", "Ti", "Re", "Re", "Re", "Ti", "Ti", "Ti", "Ti", "Re", "Re", "Re", "Re", "Ti", "Ti", "Ti", "Ti", "Re", "Re", "Re", "Re", "Ti", "Ti", "Ti", "Ti", "Re", "Re", "Re", "Re", "Ti", "Ti", "Ti", "Ti"], "cartesian_positions_angstrom": [[-3.955, 2.33, -15.075], [-7.15, -0.43, -15.104], [-6.393, -4.488, -15.087], [-3.211, -1.775, -15.025], [-2.5, 6.832, -14.168], [-4.752, -0.008, -14.15], [-5.525, 4.172, -14.132], [-1.609, 2.775, -14.049], [-6.358, 1.862, -13.489], [-3.116, 4.646, -13.082], [-5.507, -2.292, -13.028], [-2.546, 0.521, -12.97], [-4.21, 2.464, -12.34], [-6.92, -0.2, -12.317], [-6.378, -4.82, -12.319], [-3.11, -1.818, -12.13], [-3.074, -0.104, -10.715], [-3.195, 5.415, -10.664], [-4.716, -2.654, -10.685], [-6.391, 0.0, -10.387], [-6.268, -5.356, -10.388], [-4.653, 2.68, -10.34], [-1.576, 2.716, -10.145], [-4.763, -0.87, -9.922], [-4.746, 4.532, -9.891], [-1.505, -0.937, -9.893], [-3.063, 1.722, -9.925], [-6.301, 1.826, -9.861], [-6.213, -3.536, -9.775], [-1.681, 4.546, -9.768], [-4.714, -0.911, -7.929], [-4.725, 4.551, -7.912], [-1.578, -0.92, -7.915], [-6.295, 1.817, -7.876], [-3.156, 1.767, -7.886], [-1.607, 4.563, -7.827], [-6.25, -3.617, -7.831], [-1.581, 2.715, -7.35], [-4.72, 2.714, -7.342], [-6.294, 0.006, -7.327], [-7.857, 2.723, -7.322], [-3.151, -0.024, -7.312], [-4.701, -2.711, -7.292], [-3.165, 5.456, -7.29], [-4.711, -2.718, -5.406], [-6.285, -0.004, -5.425], [-3.146, -0.008, -5.42], [-4.717, 2.728, -5.434], [-0.006, -0.004, -5.422], [-1.576, 2.721, -5.434], [-3.155, 5.452, -5.405], [-6.295, -3.631, -4.77], [-1.572, 4.535, -4.771], [-4.719, -0.905, -4.753], [-6.29, 1.815, -4.77], [-1.573, -0.906, -4.753], [-3.146, 1.817, -4.772], [-4.72, 4.535, -4.753], [-6.291, -3.632, -2.798], [-1.573, 4.54, -2.798], [-4.718, -0.908, -2.798], [-6.291, 1.816, -2.798], [-1.573, -0.908, -2.798], [-3.145, 1.816, -2.798], [-4.718, 4.54, -2.798], [-4.718, -2.724, -2.226], [-6.291, 0.0, -2.226], [-3.145, 0.0, -2.226], [-4.718, 2.724, -2.226], [0.0, 0.0, -2.226], [-1.573, 2.724, -2.226], [-3.145, 5.448, -2.226], [-4.718, -2.724, -0.334], [-6.291, 0.0, -0.334], [-3.145, 0.0, -0.334], [-4.718, 2.724, -0.334], [0.0, 0.0, -0.334], [-1.573, 2.724, -0.334], [-3.145, 5.448, -0.334], [-6.291, -3.632, 0.334], [-1.573, 4.54, 0.334], [-4.718, -0.908, 0.334], [-6.291, 1.816, 0.334], [-1.573, -0.908, 0.334], [-3.145, 1.816, 0.334], [-4.718, 4.54, 0.334], [-6.291, -3.632, 2.3], [-1.573, 4.54, 2.3], [-4.718, -0.908, 2.3], [-6.291, 1.816, 2.3], [-1.573, -0.908, 2.3], [-3.145, 1.816, 2.3], [-4.718, 4.54, 2.3], [-4.718, -2.724, 2.872], [-6.291, 0.0, 2.872], [-3.145, 0.0, 2.872], [-4.718, 2.724, 2.872], [0.0, 0.0, 2.872], [-1.573, 2.724, 2.872], [-3.145, 5.448, 2.872], [-4.718, -2.722, 4.787], [-6.294, 0.002, 4.773], [-3.147, -0.002, 4.753], [-4.711, 2.713, 4.795], [0.002, 0.003, 4.75], [-1.582, 2.728, 4.746], [-3.141, 5.451, 4.79], [-6.322, -3.636, 5.408], [-1.562, 4.521, 5.439], [-4.712, -0.887, 5.432], [-6.313, 1.818, 5.435], [-1.571, -0.878, 5.423], [-3.113, 1.794, 5.442], [-4.714, 4.535, 5.418], [-6.304, -5.376, 8.067], [-6.356, -3.62, 7.336], [-1.562, -0.85, 7.367], [-3.085, 1.757, 7.394], [-6.317, 1.831, 7.413], [-1.566, 4.52, 7.408], [-4.715, 4.528, 7.449], [-4.66, 2.618, 7.862], [-3.092, 5.532, 7.849], [-4.816, -2.727, 7.825], [-4.721, -0.891, 7.404], [-1.578, 2.718, 8.119], [-6.304, 0.013, 7.996], [-3.14, -0.037, 8.095], [-3.182, 5.653, 9.679], [-4.722, 4.493, 9.839], [-4.43, 2.6, 9.699], [-4.934, -2.93, 9.656], [-6.314, 0.023, 9.867], [-1.593, 2.834, 10.104], [-4.871, -1.254, 10.53], [-3.249, -0.223, 10.045], [-1.753, 4.778, 10.553], [-1.601, 0.81, 10.599], [-5.871, 1.824, 10.653], [-5.513, -4.113, 11.257], [-3.297, 2.622, 11.45], [-2.237, -1.59, 11.429], [-0.78, 3.058, 12.398], [-3.921, 0.379, 12.439], [-1.612, 7.146, 12.512], [-4.768, 4.435, 12.519], [-1.593, 0.801, 13.308], [-4.722, -1.89, 13.293], [-2.364, 4.84, 13.334], [-5.545, 2.165, 13.357], [-2.37, -1.474, 14.328], [-5.543, -4.175, 14.302], [-3.164, 2.604, 14.328], [-6.31, -0.123, 14.28], [-3.96, 0.349, 15.264], [-0.796, 3.069, 15.252], [-4.745, 4.433, 15.285], [-1.597, 7.156, 15.268], [-2.364, 4.869, 16.229], [-5.54, 2.167, 16.22], [-1.589, 0.805, 16.22], [-4.732, -1.922, 16.213], [-2.368, -1.494, 17.188], [-5.528, -4.2, 17.197], [-3.16, 2.613, 17.186], [-6.32, -0.11, 17.162], [-0.798, 3.059, 18.118], [-3.944, 0.343, 18.075], [-1.605, 7.162, 18.131], [-4.739, 4.408, 18.161]]}}, {"contact_face": "(111)", "contact_strains_percent": [-5.2, -5.2], "area_angstrom2": 60.0, "formula": "Al28Ga27N63Re23Ti29", "electron_barrier_eV": 0.52, "hole_barrier_eV": 3.66, "interface_energy_J_per_m2": 1.03, "rough_electron_barrier_at_the_opposite_face_eV": 2.02, "k_mesh": [4, 4, 1], "largest_force_eV_per_angstrom": 0.112, "relaxation_settled": true, "thickest_mixed_layer_angstrom": 1.5, "contact_atoms": 52, "contact_atoms_over_3.6_angstrom_from_the_semiconductors": 29, "structure_from_the_learned_potential": {"lattice_angstrom": [[-1.573, 8.172, 0.0], [-6.291, -5.448, 0.0], [0.473, 2.121, 33.85]], "species": ["Re", "Re", "Re", "Re", "Ti", "Ti", "Ti", "Ti", "Re", "Re", "Re", "Re", "Ti", "Ti", "Ti", "Ti", "N", "N", "N", "N", "N", "N", "N", "Ga", "Ga", "Ga", "Ga", "Ga", "Ga", "N", "N", "N", "N", "N", "N", "N", "Al", "Al", "Al", "Al", "Al", "Al", "Al", "N", "N", "N", "N", "N", "N", "N", "Ga", "Ga", "Ga", "Ga", "Ga", "Ga", "Ga", "N", "N", "N", "N", "N", "N", "N", "Al", "Al", "Al", "Al", "Al", "Al", "Al", "N", "N", "N", "N", "N", "N", "N", "Ga", "Ga", "Ga", "Ga", "Ga", "Ga", "Ga", "N", "N", "N", "N", "N", "N", "N", "Al", "Al", "Al", "Al", "Al", "Al", "Al", "N", "N", "N", "N", "N", "N", "N", "Ga", "Ga", "Ga", "Ga", "Ga", "Ga", "Ga", "Al", "N", "N", "Al", "N", "N", "Al", "Al", "N", "Al", "N", "N", "Al", "Al", "N", "N", "Ti", "Ti", "N", "N", "Ti", "N", "Ti", "Ti", "N", "N", "Re", "Re", "Re", "Ti", "Ti", "Ti", "Ti", "Re", "Re", "Re", "Re", "Ti", "Ti", "Ti", "Ti", "Re", "Re", "Re", "Re", "Ti", "Ti", "Ti", "Ti", "Re", "Re", "Re", "Re", "Ti", "Ti", "Ti", "Ti"], "cartesian_positions_angstrom": [[-6.243, -0.42, -14.88], [-2.303, -1.806, -14.819], [-3.097, 2.287, -14.844], [-5.451, -4.467, -14.779], [-2.283, 4.59, -13.938], [-4.656, -2.193, -13.948], [-5.498, 1.832, -13.958], [-1.513, 0.48, -13.925], [-3.768, 0.155, -12.849], [-4.463, 3.703, -12.793], [-1.544, 6.959, -12.873], [-1.039, 2.74, -12.77], [-6.208, -0.416, -12.257], [-3.974, 6.146, -12.116], [-5.271, -4.116, -12.007], [-3.164, 1.802, -10.188], [-3.164, -0.125, -10.728], [-4.709, 2.835, -10.671], [-1.542, 2.736, -10.656], [-7.782, 2.722, -10.653], [-4.773, -2.839, -10.419], [-6.281, -0.048, -10.332], [-3.199, 5.525, -10.356], [-6.242, 1.813, -9.898], [-1.644, 4.553, -9.848], [-4.695, -1.011, -9.826], [-1.493, -0.817, -9.82], [-4.733, 4.542, -9.734], [-6.379, -3.615, -9.709], [-6.281, 1.832, -7.938], [-1.59, 4.52, -7.902], [-4.696, -0.927, -7.893], [-1.555, -0.867, -7.897], [-3.155, 1.807, -8.084], [-6.32, -3.639, -7.828], [-4.721, 4.533, -7.826], [-6.291, -0.005, -7.348], [-3.141, 5.458, -7.303], [-3.146, 0.018, -7.333], [-4.708, 2.707, -7.324], [-4.718, -2.725, -7.264], [-1.62, 2.721, -7.307], [-7.844, 2.716, -7.271], [-4.724, -2.721, -5.404], [-6.292, -0.001, -5.457], [-3.144, 0.013, -5.452], [-4.712, 2.71, -5.444], [0.006, -0.002, -5.412], [-1.592, 2.721, -5.437], [-3.146, 5.458, -5.429], [-6.301, -3.629, -4.746], [-1.572, 4.544, -4.758], [-4.718, -0.898, -4.756], [-6.286, 1.807, -4.751], [-1.577, -0.903, -4.749], [-3.149, 1.814, -4.742], [-4.716, 4.535, -4.755], [-6.291, -3.632, -2.798], [-1.573, 4.54, -2.798], [-4.718, -0.908, -2.798], [-6.291, 1.816, -2.798], [-1.573, -0.908, -2.798], [-3.145, 1.816, -2.798], [-4.718, 4.54, -2.798], [-4.718, -2.724, -2.226], [-6.291, 0.0, -2.226], [-3.145, 0.0, -2.226], [-4.718, 2.724, -2.226], [0.0, 0.0, -2.226], [-1.573, 2.724, -2.226], [-3.145, 5.448, -2.226], [-4.718, -2.724, -0.334], [-6.291, 0.0, -0.334], [-3.145, 0.0, -0.334], [-4.718, 2.724, -0.334], [0.0, 0.0, -0.334], [-1.573, 2.724, -0.334], [-3.145, 5.448, -0.334], [-6.291, -3.632, 0.334], [-1.573, 4.54, 0.334], [-4.718, -0.908, 0.334], [-6.291, 1.816, 0.334], [-1.573, -0.908, 0.334], [-3.145, 1.816, 0.334], [-4.718, 4.54, 0.334], [-6.291, -3.632, 2.3], [-1.573, 4.54, 2.3], [-4.718, -0.908, 2.3], [-6.291, 1.816, 2.3], [-1.573, -0.908, 2.3], [-3.145, 1.816, 2.3], [-4.718, 4.54, 2.3], [-4.718, -2.724, 2.872], [-6.291, 0.0, 2.872], [-3.145, 0.0, 2.872], [-4.718, 2.724, 2.872], [0.0, 0.0, 2.872], [-1.573, 2.724, 2.872], [-3.145, 5.448, 2.872], [-4.707, -2.722, 4.781], [-6.311, 0.005, 4.792], [-3.141, -0.008, 4.775], [-4.721, 2.727, 4.797], [0.015, -0.03, 4.778], [-1.568, 2.733, 4.763], [-3.148, 5.471, 4.811], [-6.29, -3.654, 5.348], [-1.589, 4.538, 5.433], [-4.734, -0.894, 5.38], [-6.276, 1.806, 5.45], [-1.566, -0.874, 5.455], [-3.131, 1.805, 5.385], [-4.708, 4.547, 5.415], [-4.795, -2.709, 7.812], [-3.1, 1.788, 7.332], [-4.801, -0.891, 7.344], [-6.368, -0.054, 8.015], [-4.703, 4.572, 7.486], [-1.654, 4.521, 7.47], [-1.521, 2.628, 7.897], [-3.264, 0.01, 7.953], [-6.272, -3.69, 7.278], [-4.564, 2.716, 7.947], [-1.557, -0.799, 7.506], [-6.205, 1.786, 7.519], [-3.164, 5.591, 7.992], [-7.74, 2.763, 8.051], [-3.623, 0.126, 9.794], [-1.202, 2.467, 9.728], [-4.994, 4.656, 9.902], [-5.677, -2.053, 10.361], [-4.262, 2.904, 9.882], [-3.428, 5.782, 9.969], [-5.738, 1.576, 10.311], [-7.47, 2.712, 9.988], [-1.596, 0.417, 10.355], [-2.229, 4.167, 10.293], [-6.74, -0.195, 9.979], [-4.297, -3.133, 11.514], [-1.805, 6.559, 11.305], [-4.031, -0.033, 11.606], [-1.211, 2.466, 11.777], [-3.672, 2.38, 12.18], [-5.586, -4.667, 12.13], [-4.182, 6.064, 12.204], [-6.527, -0.55, 12.395], [-1.844, 0.309, 13.18], [-5.007, -2.356, 13.283], [-5.786, 1.698, 13.258], [-2.597, 4.411, 13.31], [-4.992, 3.972, 14.276], [-1.832, 6.688, 14.195], [-4.191, -0.11, 14.321], [-1.049, 2.592, 14.405], [-2.609, -1.931, 15.152], [-5.77, -4.677, 15.158], [-3.428, 2.162, 15.193], [-6.556, -0.559, 15.231], [-5.778, 1.71, 16.168], [-2.635, 4.435, 16.169], [-4.97, -2.389, 16.183], [-1.833, 0.32, 16.145], [-4.983, 3.974, 17.102], [-1.843, 6.697, 17.096], [-4.189, -0.122, 17.11], [-1.051, 2.608, 17.122], [-6.562, -0.572, 18.052], [-3.398, 2.151, 18.043], [-5.775, -4.638, 18.051], [-2.618, -1.945, 18.056]]}, "structure_relaxed_in_r2scan": {"lattice_angstrom": [[-1.573, 8.172, 0.0], [-6.291, -5.448, 0.0], [0.397, 2.174, 33.958]], "species": ["Re", "Re", "Re", "Re", "Ti", "Ti", "Ti", "Ti", "Re", "Re", "Re", "Re", "Ti", "Ti", "Ti", "Ti", "N", "N", "N", "N", "N", "N", "N", "Ga", "Ga", "Ga", "Ga", "Ga", "Ga", "N", "N", "N", "N", "N", "N", "N", "Al", "Al", "Al", "Al", "Al", "Al", "Al", "N", "N", "N", "N", "N", "N", "N", "Ga", "Ga", "Ga", "Ga", "Ga", "Ga", "Ga", "N", "N", "N", "N", "N", "N", "N", "Al", "Al", "Al", "Al", "Al", "Al", "Al", "N", "N", "N", "N", "N", "N", "N", "Ga", "Ga", "Ga", "Ga", "Ga", "Ga", "Ga", "N", "N", "N", "N", "N", "N", "N", "Al", "Al", "Al", "Al", "Al", "Al", "Al", "N", "N", "N", "N", "N", "N", "N", "Ga", "Ga", "Ga", "Ga", "Ga", "Ga", "Ga", "Al", "N", "N", "Al", "N", "N", "Al", "Al", "N", "Al", "N", "N", "Al", "Al", "N", "N", "Ti", "Ti", "N", "N", "Ti", "N", "Ti", "Ti", "N", "N", "Re", "Re", "Re", "Ti", "Ti", "Ti", "Ti", "Re", "Re", "Re", "Re", "Ti", "Ti", "Ti", "Ti", "Re", "Re", "Re", "Re", "Ti", "Ti", "Ti", "Ti", "Re", "Re", "Re", "Re", "Ti", "Ti", "Ti", "Ti"], "cartesian_positions_angstrom": [[-6.233, -0.425, -14.913], [-2.304, -1.797, -14.866], [-3.092, 2.32, -14.874], [-5.445, -4.467, -14.826], [-2.286, 4.616, -13.99], [-4.663, -2.227, -13.92], [-5.493, 1.83, -14.011], [-1.508, 0.509, -13.98], [-3.78, 0.086, -12.932], [-4.514, 3.768, -12.867], [-1.551, 6.989, -12.909], [-0.985, 2.788, -12.838], [-6.209, -0.364, -12.262], [-3.976, 6.144, -12.089], [-5.264, -4.086, -11.936], [-3.175, 1.825, -10.924], [-3.166, -0.197, -10.811], [-4.772, 2.902, -10.754], [-1.469, 2.755, -10.736], [-7.806, 2.698, -10.663], [-4.789, -2.843, -10.354], [-6.273, -0.026, -10.335], [-3.196, 5.501, -10.331], [-6.226, 1.835, -9.908], [-1.634, 4.52, -9.862], [-4.685, -0.99, -9.838], [-1.52, -0.817, -9.828], [-4.726, 4.524, -9.724], [-6.431, -3.619, -9.695], [-6.284, 1.838, -7.927], [-1.58, 4.52, -7.893], [-4.686, -0.923, -7.884], [-1.56, -0.873, -7.891], [-3.153, 1.815, -7.921], [-6.326, -3.637, -7.812], [-4.723, 4.524, -7.807], [-6.283, -0.005, -7.371], [-3.141, 5.454, -7.328], [-3.143, 0.055, -7.336], [-4.68, 2.687, -7.324], [-4.718, -2.724, -7.29], [-1.649, 2.71, -7.302], [-7.847, 2.717, -7.286], [-4.724, -2.724, -5.406], [-6.29, 0.003, -5.454], [-3.143, -0.004, -5.422], [-4.722, 2.717, -5.412], [0.005, -0.007, -5.407], [-1.579, 2.727, -5.401], [-3.141, 5.457, -5.428], [-6.297, -3.631, -4.76], [-1.568, 4.547, -4.772], [-4.72, -0.903, -4.772], [-6.285, 1.808, -4.763], [-1.577, -0.908, -4.762], [-3.15, 1.812, -4.765], [-4.715, 4.537, -4.772], [-6.291, -3.632, -2.798], [-1.573, 4.54, -2.798], [-4.718, -0.908, -2.798], [-6.291, 1.816, -2.798], [-1.573, -0.908, -2.798], [-3.145, 1.816, -2.798], [-4.718, 4.54, -2.798], [-4.718, -2.724, -2.226], [-6.291, 0.0, -2.226], [-3.145, 0.0, -2.226], [-4.718, 2.724, -2.226], [0.0, 0.0, -2.226], [-1.573, 2.724, -2.226], [-3.145, 5.448, -2.226], [-4.718, -2.724, -0.334], [-6.291, 0.0, -0.334], [-3.145, 0.0, -0.334], [-4.718, 2.724, -0.334], [0.0, 0.0, -0.334], [-1.573, 2.724, -0.334], [-3.145, 5.448, -0.334], [-6.291, -3.632, 0.334], [-1.573, 4.54, 0.334], [-4.718, -0.908, 0.334], [-6.291, 1.816, 0.334], [-1.573, -0.908, 0.334], [-3.145, 1.816, 0.334], [-4.718, 4.54, 0.334], [-6.291, -3.632, 2.3], [-1.573, 4.54, 2.3], [-4.718, -0.908, 2.3], [-6.291, 1.816, 2.3], [-1.573, -0.908, 2.3], [-3.145, 1.816, 2.3], [-4.718, 4.54, 2.3], [-4.718, -2.724, 2.872], [-6.291, 0.0, 2.872], [-3.145, 0.0, 2.872], [-4.718, 2.724, 2.872], [0.0, 0.0, 2.872], [-1.573, 2.724, 2.872], [-3.145, 5.448, 2.872], [-4.707, -2.726, 4.764], [-6.318, 0.004, 4.773], [-3.143, -0.009, 4.766], [-4.721, 2.728, 4.785], [0.016, -0.028, 4.765], [-1.567, 2.736, 4.756], [-3.151, 5.466, 4.797], [-6.288, -3.655, 5.371], [-1.594, 4.538, 5.457], [-4.743, -0.9, 5.394], [-6.277, 1.803, 5.467], [-1.562, -0.88, 5.465], [-3.13, 1.81, 5.395], [-4.713, 4.546, 5.439], [-4.787, -2.708, 7.861], [-3.093, 1.784, 7.323], [-4.797, -0.898, 7.338], [-6.365, -0.051, 8.052], [-4.706, 4.561, 7.459], [-1.647, 4.522, 7.456], [-1.52, 2.631, 7.938], [-3.248, 0.001, 7.952], [-6.269, -3.682, 7.283], [-4.568, 2.698, 7.962], [-1.545, -0.814, 7.467], [-6.214, 1.783, 7.482], [-3.165, 5.576, 8.019], [-7.738, 2.762, 8.062], [-3.53, 0.068, 9.782], [-1.199, 2.493, 9.769], [-4.986, 4.623, 9.969], [-5.729, -1.996, 10.392], [-4.27, 2.883, 9.851], [-3.412, 5.758, 9.944], [-5.752, 1.628, 10.408], [-7.489, 2.72, 9.986], [-1.626, 0.428, 10.327], [-2.265, 4.15, 10.39], [-6.718, -0.182, 10.0], [-4.361, -3.038, 11.489], [-1.838, 6.588, 11.329], [-4.102, -0.013, 11.592], [-1.202, 2.42, 11.845], [-3.705, 2.404, 12.272], [-5.545, -4.644, 12.096], [-4.207, 6.09, 12.204], [-6.596, -0.519, 12.448], [-1.91, 0.374, 13.19], [-5.063, -2.314, 13.277], [-5.856, 1.724, 13.273], [-2.659, 4.444, 13.299], [-5.059, 4.014, 14.332], [-1.928, 6.752, 14.22], [-4.25, -0.071, 14.34], [-1.12, 2.645, 14.458], [-2.687, -1.897, 15.206], [-5.846, -4.624, 15.218], [-3.491, 2.192, 15.246], [-6.621, -0.504, 15.264], [-5.859, 1.76, 16.218], [-2.704, 4.48, 16.21], [-5.044, -2.326, 16.226], [-1.901, 0.355, 16.208], [-5.052, 4.021, 17.152], [-1.916, 6.73, 17.155], [-4.252, -0.065, 17.161], [-1.118, 2.661, 17.175], [-6.621, -0.517, 18.1], [-3.47, 2.199, 18.107], [-5.85, -4.592, 18.11], [-2.696, -1.888, 18.112]]}}], "notes_on_the_results": {"notes": ["in cells 1 and 2 one or more of the contact's atoms have at least four N neighbours, as in their nitride, which the mixed layer's thickness can miss; the barrier is that of this reacted interface", "in cells 1 and 2 the two interfaces together hold much more N than the semiconductor's formula gives, as the search could add and remove atoms; a real contact with less N to draw on could have another barrier", "in all of its cells the two crystals have mixed, so the interface isn't abrupt: the barrier there is that of the mixed layer found, and not of the contact's own crystal and face, and the interface energy includes the heat of that reaction, as far as this thin cell and short search let it go", "the search could add or remove atoms at the chemical potentials given, as if from a reservoir, and the interface energy includes what that gained; had the two crystals been their only source, with pure elements left over or the alloy's proportions shifted, the same cells would give 1.97 J/m², or less if those elements reacted in turn"]}, "run_times": ["structure search with the learned potential PET-MAD, 2 runs (170 atoms): 858 to 1,040 s each on 16 vCPUs (AMD EPYC).", "r²SCAN relaxation in our DFT code, 2 runs (170 atoms): 312 to 527 s each on 16 vCPUs (Intel Xeon).", "r²SCAN single point in our DFT code (170 atoms): 1,013 s on 16 vCPUs (Intel Xeon).", "r²SCAN single point in our DFT code (170 atoms): 220 s on 16 vCPUs (Intel Xeon)."]}